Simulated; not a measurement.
{"formula": "TbVO4", "space_group": "I4_1/amd", "property": "the elastic constants, and the bulk, shear and Young's moduli", "method": {"name": "small strains, starting from the crystal as relaxed in r²SCAN+D4", "program": "our DFT code", "run_in": "r²SCAN+D4", "as_run": ["Our DFT code strained the relaxed crystal, in r²SCAN+D4."], "in_general": "The cell is strained slightly along each independent direction, its atoms are relaxed, and the elastic constants are read from the stresses, in the ground state's own method and magnetic order. The moduli are Hill's means for a dense polycrystal at 0 K. They say how a perfect crystal gives at first, and nothing of when it yields or breaks. Our DFT code, VASP or ABINIT gives the forces and stresses, and our own scripts fit the constants to them. Outside our DFT code they also relax the atoms, and they correct VASP's stress for its cutoff.", "caveats": ["Our PAW files hold the 4f electrons of Tb in the core, as those of a trivalent ion, so its 4f moments and levels are left out unless a method treats that shell by name."]}, "notes": ["Our DFT code strained the relaxed crystal, in r²SCAN+D4."], "caution": "Some of these results are doubtful; see the notes after them.", "structure": {"origin_choice": 2, "cell": {"a": 7.138, "c": 6.283}, "sites": [["Tb", "4a", 0, 0.75, 0.125], ["V", "4b", 0, 0.25, 0.375], ["O", "16h", 0, 0.0664, 0.2015]], "relaxed_in": "r²SCAN+D4", "starting_structure": "a measured one from the Crystallography Open Database"}, "values": {"bulk_modulus_in_GPa": 145, "shear_modulus_in_GPa": 53, "Young's_modulus_in_GPa": 142}, "notes_on_the_results": {"notes": ["Elastic constants in GPa (atoms relaxed under strains of about 1%, x along a and y in the plane of a and b): C₁₁ = 267, C₁₂ = 50.1, C₁₃ = 90.2, C₃₃ = 332, C₄₄ = 49.2, C₆₆ = 16.4.", "A polycrystal, by Hill's mean: bulk modulus 145 GPa, shear modulus 53.3 GPa, Young's modulus 142 GPa, Poisson's ratio 0.34. The crystal is so anisotropic that the mean is only a rough guide, since Reuss's and Voigt's bounds put the shear modulus between 41.3 and 65.2 GPa.", "A scan of these strained cells with the program dftd4 found no sharp step in D4."]}, "run_times": {"this_calculation": ["Our DFT code, r²SCAN+D4 relaxation in a fixed cell for the elastic constants, 3 runs (12 atoms, 5×5×5 k-mesh): from 8 s (4 steps) to 12 s (5 steps) on 16 vCPUs, summing to 29 s.", "Our DFT code, r²SCAN+D4 relaxation in a fixed cell for the elastic constants, 2 runs (12 atoms, 5×5×5 k-mesh): 6 s (1 step) and 13 s (4 steps) on 4 vCPUs (AMD EPYC).", "dftd4, D4 dispersion coefficients under strain (12 atoms): 1 s on 4 vCPUs (Intel Xeon).", "Together these used 9.1 vCPU-minutes."]}}